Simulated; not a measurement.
{"material": "amorphous Si₂₉Bi₂₀Ti₂₀Te₃₁ oxide", "family": "optical oxide films and glasses", "design": {"base": "Bi", "second": "Te", "second_percent": 31, "third": "Si", "third_percent": 29, "fourth": "Ti", "fourth_percent": 20}, "nominal_atomic_percent": {"Bi": 6.9, "O": 65.52, "Si": 10.0, "Te": 10.69, "Ti": 6.9}, "method": "One cell of this glass, which learned potentials quenched from the melt and DFT then relaxed. One cell's values scatter about the glass's. Springs kept the hot anions from pairing. So fast a quench leaves more disorder than a real glass has, and the composition may really crystallise or unmix. VASP then calculated the cells in r²SCAN+rVV10 at one k-point, without spin. A cell counts as relaxed if no force is over 0.15 eV/Å. A learned potential proposes how the ions follow a strain or a field, and directions in which it slides are pinned. That can leave one cell's modulus a fifth too high. The moduli are Voigt's averages, an upper bound. Neighbours are counted within 1.32 times the cation's usual distance to its three nearest anions, and their means are over the cations. The mean bond length averages each kind of bond's median. The formation energy is from the elements' crystals and molecules, whose runs had their own cutoff and k-meshes, with no correction. The electrons' responses are plain r²SCAN's. ε∞ and the Born charges are from our DFT code, by perturbation theory on a 3×3×3 mesh, and the ions' part of κ from its r²SCAN+rVV10 forces at one k-point. For the charges and the ions' part, our DFT code first relaxed each cell's atoms and volume again, in r²SCAN+rVV10. ε∞, the other values and any relaxed structure shown are of the cells as VASP had relaxed them. The spectrum is VASP's, of independent electrons on a 2×2×2 mesh, with the empty bands raised by HSE06's shift. Tauc's line is fitted where α is 30,000 to 200,000 per cm, and no gap is given where it ends well below the cells' lowest transitions. The index is at 633 nm, from our DFT code's ε∞, with that spectrum's dispersion.", "check_against_measurements": {"summary": "Against measurements on dense films and bulk glasses of oxides and oxynitrides, this method's mean error, and its root-mean-square error in a change, were: density 1% low and 5% (45 cases); Young's modulus 18% low and 21% (29 cases); index 1% high and 3% (34 cases); dielectric constant κ 3% low and 37% (76 cases); Tauc gap 13% low and 23% (31 cases, and 1 with no value). Over amorphous materials of all sorts, they were 1% high and 2% for 50 bond lengths, and 1% high and 13% for 53 coordination numbers. No formation energy or thermal conductivity was compared. Those cases had ε∞, the Born charges and the forces from VASP, so the index and κ with our DFT code's haven't been compared with measurements.", "properties": {"density": {"bar": "met", "least_change_taken_as_resolved": "12%"}, "Young's modulus": {"bar": "missed, with an error in a change of 21% (23% among films), against a bar of 11% and 64% for predicting no change", "least_change_taken_as_resolved": "26%"}, "refractive index": {"bar": "missed, with an error in a change of 4.1% among films, against a bar of 3.5% and 19% for predicting no change", "least_change_taken_as_resolved": "7%"}, "dielectric constant κ": {"bar": "missed, with an error in a change of 37% (45% among films), against a bar of 15% and 90% for predicting no change", "least_change_taken_as_resolved": "57%"}, "Tauc gap": {"bar": "missed, with an error in a change of 23%, against a bar of 9% and 39% for predicting no change", "least_change_taken_as_resolved": "26%"}, "mean bond length": {"bar": "missed, with an error in a change of 2.7% among films, against a bar of 2% and 22% for predicting no change", "least_change_taken_as_resolved": "4%"}, "mean coordination number": {"bar": "missed, with an error in a change of 13% (15% among films), against a bar of 10% and 69% for predicting no change", "least_change_taken_as_resolved": "17%"}}}, "atoms_in_the_cell": {"Bi": 8, "O": 66, "Si": 10, "Te": 10, "Ti": 7}, "density_g_per_cm3": 4.986, "youngs_modulus_gpa": 52.355, "mean_coordination": 4.486, "mean_bond_length_angstrom": 1.948, "formation_energy_ev_per_atom": -2.153, "static_dielectric_constant": 13.392, "refractive_index": 2.008, "tauc_gap_ev": 3.912, "bulk_modulus_gpa": 36.408, "shear_modulus_gpa": 20.77, "electronic_dielectric_constant": 3.846, "hse06_gap_between_levels_at_gamma_ev": 4.063, "failures": [], "structure_from_the_learned_potential": {"cubic_cell_side_angstrom": 11.494, "positions_angstrom": {"Bi": [[10.945, 7.297, 5.067], [7.532, 0.094, 5.212], [4.834, 5.908, 11.468], [7.038, 5.37, 5.129], [8.99, 5.053, 1.968], [10.637, 0.895, 11.089], [4.099, 5.844, 7.791], [3.264, 4.614, 4.377]], "O": [[3.263, 7.684, 2.571], [10.922, 2.951, 10.77], [4.288, 4.746, 9.588], [1.024, 3.95, 4.677], [5.187, 1.372, 3.711], [6.853, 2.06, 5.883], [10.176, 5.406, 4.635], [1.024, 6.521, 6.527], [5.824, 2.779, 10.473], [8.433, 11.085, 7.89], [0.773, 7.345, 1.361], [0.718, 0.911, 1.033], [5.727, 4.429, 6.704], [10.362, 8.438, 11.432], [5.648, 6.911, 9.776], [9.665, 0.293, 5.591], [10.151, 6.097, 7.542], [8.554, 10.296, 10.435], [11.257, 0.5, 3.464], [0.928, 7.313, 9.79], [7.718, 9.044, 5.577], [3.054, 3.048, 2.958], [5.503, 4.215, 4.006], [5.956, 7.472, 1.308], [10.127, 7.955, 3.009], [5.702, 7.002, 6.191], [5.172, 8.962, 4.286], [10.261, 2.685, 4.606], [1.426, 5.007, 11.363], [11.458, 3.708, 7.111], [4.401, 9.566, 10.275], [3.565, 3.413, 0.364], [6.225, 11.111, 9.195], [8.086, 7.731, 10.375], [8.333, 4.318, 6.608], [8.015, 3.937, 3.477], [9.047, 1.445, 0.905], [7.658, 6.02, 8.407], [3.224, 7.276, 11.239], [0.673, 1.259, 5.771], [3.817, 10.832, 8.095], [6.434, 2.93, 1.562], [1.21, 6.985, 3.96], [10.859, 4.203, 2.492], [3.401, 0.1, 5.512], [8.475, 3.836, 0.107], [3.214, 7.837, 8.359], [8.141, 1.342, 9.879], [0.855, 9.937, 2.224], [2.365, 4.396, 7.399], [7.845, 1.039, 3.348], [4.095, 0.705, 10.39], [3.184, 2.745, 5.466], [4.425, 10.0, 1.771], [11.239, 11.313, 8.431], [9.959, 8.829, 8.819], [4.898, 2.211, 8.013], [9.767, 10.494, 1.613], [6.938, 8.547, 8.156], [9.274, 4.082, 9.052], [2.401, 0.402, 2.986], [7.263, 9.872, 2.233], [6.799, 0.448, 0.627], [2.417, 5.361, 2.225], [2.18, 1.593, 7.774], [10.264, 5.537, 11.057]], "Si": [[9.286, 8.819, 10.301], [10.825, 1.193, 4.849], [10.986, 4.068, 4.145], [8.903, 5.138, 7.88], [9.764, 4.051, 10.592], [0.92, 0.07, 2.4], [7.799, 11.344, 9.407], [4.638, 10.978, 9.512], [1.836, 6.89, 2.5], [7.07, 7.31, 9.172]], "Te": [[2.637, 8.556, 9.973], [3.618, 9.399, 3.396], [2.297, 11.367, 7.023], [4.015, 2.646, 9.815], [10.134, 10.228, 7.476], [6.053, 9.29, 0.904], [0.537, 5.377, 7.912], [1.942, 3.634, 1.254], [6.613, 2.942, 7.537], [6.057, 8.839, 6.388]], "Ti": [[7.222, 2.105, 0.014], [0.383, 6.45, 11.228], [10.777, 8.987, 1.76], [6.501, 2.756, 3.27], [8.218, 0.029, 1.814], [1.524, 2.889, 6.494], [3.478, 1.452, 4.085]]}}, "structure_relaxed_by_dft": {"cubic_cell_side_angstrom": 11.544, "positions_angstrom": {"Bi": [[11.096, 7.262, 5.236], [7.672, 0.075, 5.506], [5.155, 5.724, 11.301], [7.036, 5.418, 5.142], [9.113, 4.913, 2.098], [10.566, 1.013, 11.228], [4.207, 5.976, 7.847], [3.244, 4.592, 4.497]], "O": [[3.078, 7.796, 2.215], [10.759, 3.073, 10.7], [4.56, 4.573, 9.47], [1.06, 3.874, 4.824], [5.178, 1.345, 3.71], [6.778, 2.158, 5.896], [10.34, 5.398, 4.548], [1.168, 6.313, 6.489], [5.825, 2.651, 10.643], [8.68, 11.216, 8.048], [0.523, 7.378, 1.49], [0.645, 1.051, 1.072], [5.776, 4.533, 6.803], [10.178, 8.383, 0.05], [5.759, 6.778, 9.324], [9.835, 0.18, 5.681], [10.397, 5.947, 7.529], [8.624, 10.374, 10.544], [11.363, 0.496, 3.53], [0.92, 7.462, 10.007], [7.348, 9.282, 5.302], [3.061, 3.1, 2.984], [5.528, 4.197, 4.107], [6.007, 7.473, 1.23], [10.214, 8.249, 3.28], [5.605, 7.027, 6.143], [4.915, 8.595, 4.128], [10.353, 2.625, 4.784], [1.191, 5.196, 0.046], [0.066, 3.565, 7.334], [4.582, 9.497, 10.167], [3.67, 4.126, 0.494], [6.373, 11.224, 9.224], [7.955, 7.898, 10.143], [8.361, 4.331, 6.616], [8.061, 3.889, 3.621], [8.989, 1.515, 1.104], [7.95, 6.517, 7.885], [3.468, 6.997, 11.012], [0.747, 1.16, 5.883], [4.106, 10.847, 7.938], [6.481, 2.876, 1.727], [1.324, 7.35, 4.061], [10.961, 3.944, 2.564], [3.4, 0.01, 5.44], [8.402, 3.885, 0.181], [3.079, 7.947, 8.378], [8.228, 1.389, 10.068], [0.813, 10.052, 2.114], [2.467, 4.268, 7.463], [7.831, 0.921, 3.547], [4.108, 0.596, 10.243], [3.224, 2.673, 5.497], [4.509, 10.004, 1.713], [11.436, 11.381, 8.755], [10.072, 8.895, 8.952], [4.945, 2.219, 8.063], [9.773, 10.608, 1.632], [6.723, 8.816, 7.895], [8.933, 4.334, 9.137], [2.417, 0.423, 2.907], [7.303, 9.831, 2.245], [6.817, 0.386, 0.72], [2.1, 5.402, 2.491], [2.363, 1.473, 7.818], [10.112, 5.659, 11.033]], "Si": [[9.248, 8.86, 10.364], [10.953, 1.128, 4.948], [11.096, 3.964, 4.221], [8.969, 5.262, 7.808], [9.591, 4.172, 10.616], [0.904, 0.13, 2.366], [7.924, 11.458, 9.518], [4.79, 10.93, 9.438], [1.693, 6.995, 2.544], [7.082, 7.538, 8.801]], "Te": [[2.76, 8.488, 10.121], [3.519, 9.379, 3.2], [2.477, 11.31, 7.04], [4.134, 2.564, 9.794], [10.389, 10.343, 7.709], [6.144, 9.278, 0.87], [0.709, 5.258, 7.969], [2.006, 3.858, 1.252], [6.662, 3.021, 7.551], [5.722, 8.909, 6.129]], "Ti": [[7.241, 2.066, 0.191], [0.13, 6.613, 11.325], [10.749, 9.082, 1.859], [6.526, 2.698, 3.456], [8.199, 11.533, 1.964], [1.62, 2.775, 6.615], [3.464, 1.455, 4.038]]}}, "run_times": ["r²SCAN response to a field in our DFT code, 8 runs (99 to 104 atoms): 32 to 45 s each on one H100.", "r²SCAN+rVV10 relaxation in our DFT code, 4 runs (99 to 104 atoms): 72 to 185 s each on 8 vCPUs (AMD EPYC, Intel Xeon).", "r²SCAN+rVV10 force constants in our DFT code, along moves proposed by the learned potential PET-MAD-S 1.6, 4 runs (99 to 104 atoms): 201 to 228 s each on 8 vCPUs (AMD EPYC, Intel Xeon)."]}